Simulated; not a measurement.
{"formula": "Ca2Ir7Al12", "space_group": "P-6", "property": "electric field gradients and quadrupole couplings", "method": {"name": "r²SCAN", "program": "dft", "known_error": "These runs use's own PAW data, which differ from the ground state's."}, "notes": ["The gradients are for atoms at rest. Vzz is the tensor's principal value of largest size. A coupling is the size of eQVzz/h, for the isotope's tabulated quadrupole moment Q (Stone, IAEA, INDC(NDS)-0833, 2021). A site's number counts its element's sites in the structure's order.", "Spin–orbit coupling is left out, which can move the gradients at and beside Ir. In our tests it moved some heavy elements' by next to nothing, and Bi's in Bi₂Se₃ by over half."], "caution": "Some of these results are doubtful; see the notes after them.", "structure": {"cell": {"a": 9.834, "c": 4.079}, "sites": [["Ca", "1a", 0, 0, 0], ["Ca", "1d", "1/3", "2/3", 0.5], ["Ir", "1e", "2/3", "1/3", 0], ["Ir", "3j", 0.0181, 0.4621, 0], ["Ir", "3k", 0.263, 0.2584, 0.5], ["Al", "3j", 0.1645, 0.7664, 0], ["Al", "3j", 0.3794, 0.21, 0], ["Al", "3k", 0.0136, 0.2772, 0.5], ["Al", "3k", 0.5553, 0.4148, 0.5]], "relaxed_in": "r²SCAN", "starting_structure": "a calculated one from the Alexandria database"}, "values": {"sites": {"Ca1": {"Vzz_1e21_V_per_m2": -1.2, "asymmetry": 0.0, "isotope": "43Ca", "quadrupole_coupling_size_MHz": 1.18, "highest_NQR_line_MHz": 0.254}, "Ca2": {"Vzz_1e21_V_per_m2": -1.13, "asymmetry": 0.0, "isotope": "43Ca", "quadrupole_coupling_size_MHz": 1.12, "highest_NQR_line_MHz": 0.24}, "Ir1": {"Vzz_1e21_V_per_m2": 16.9, "asymmetry": 0.0, "Vzz_axis": "along c", "isotope": "191Ir", "quadrupole_coupling_size_MHz": 334, "highest_NQR_line_MHz": 167}, "Ir2": {"Vzz_1e21_V_per_m2": -24.0, "asymmetry": 0.06, "Vzz_axis": "at right angles to c", "isotope": "191Ir", "quadrupole_coupling_size_MHz": 474, "highest_NQR_line_MHz": 237}, "Ir3": {"Vzz_1e21_V_per_m2": -30.3, "asymmetry": 0.16, "Vzz_axis": "at right angles to c", "isotope": "191Ir", "quadrupole_coupling_size_MHz": 597, "highest_NQR_line_MHz": 300}, "Al1": {"Vzz_1e21_V_per_m2": -2.78, "asymmetry": 0.91, "isotope": "27Al", "quadrupole_coupling_size_MHz": 9.87, "highest_NQR_line_MHz": 2.65}, "Al2": {"Vzz_1e21_V_per_m2": 2.35, "asymmetry": 0.7, "isotope": "27Al", "quadrupole_coupling_size_MHz": 8.32, "highest_NQR_line_MHz": 2.31}, "Al3": {"Vzz_1e21_V_per_m2": -1.76, "asymmetry": 0.51, "isotope": "27Al", "quadrupole_coupling_size_MHz": 6.25, "highest_NQR_line_MHz": 1.79}, "Al4": {"Vzz_1e21_V_per_m2": 2.3, "asymmetry": 0.76, "isotope": "27Al", "quadrupole_coupling_size_MHz": 8.14, "highest_NQR_line_MHz": 2.24}}}, "ground_state": {"method": "r²SCAN", "program": "dft", "energy_above_hull_meV_per_atom": 56, "magnetic_order": "none"}, "notes_on_the_results": {"notes": ["By Löwdin's projections in the DFT code, Ir1's d orbitals hold 8.26 electrons, and dxy + dx²−y² − (dxz + dyz)/2 − dz² is +0.03, with z along the axis of Vzz; Ir2's d orbitals hold 8.22 electrons, and dxy + dx²−y² − (dxz + dyz)/2 − dz² is −0.03, with z along the axis of Vzz; Ir3's d orbitals hold 8.29 electrons, and dxy + dx²−y² − (dxz + dyz)/2 − dz² is +0.01, with z along the axis of Vzz. These counts move charge from anions to cations, so they compare only between sites with like neighbours, and to about 0.03 electron. A positive imbalance makes Vzz more positive, but uneven p orbitals, which aren't counted, often outweigh it.", "The gradient at Ir1, Ir2 and Ir3 is less sure than the known error says.", "At Ca1, Ca2, Al1, Al2, Al3 and Al4, a coarser mesh of k-points may change the gradient by up to a quarter, or by 0.04 × 10²¹ V/m² where it is small.", "Where the asymmetry is near 1, Vzz's sign and axis say little."]}, "run_times": {"this_property": ["r²SCAN single point with electric field gradients (21 atoms, 784 k-points): 96 s on 4 vCPUs (Intel Xeon).", "r²SCAN single point with electric field gradients on a coarser k-mesh as a check (21 atoms, 300 k-points): 88 s on 4 vCPUs (Intel Xeon).", "r²SCAN single point (21 atoms, 300 k-points): 16 s on 16 vCPUs (AMD EPYC).", "Together these used 17 vCPU-minutes."]}}